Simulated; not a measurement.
{"formula": "ZrS2", "space_group": "P6_3mc", "property": "point defect", "of": {"defect": "O on S's site", "site": ["S", "2a", 0, 0, 0.1216]}, "method": {"name": "r²SCAN+rVV10 supercell at one k-point, searched from several starting structures in PBEsol, corrected for its size, and set against HSE06's band edges", "program": "VASP 6.6.1, with our DFT code for the band edges and the permittivity, and pydefect 0.10.1 for the correction"}, "notes": ["Charges from +2 to −2 were calculated, in a supercell of 54 atoms whose images lie 11.0 Å apart. There, at one mean-value k-point, away from Γ, VASP relaxed 17 defect structures with PBEsol, and then, with r²SCAN+rVV10, the best at each charge that the defect held. A relaxation stops, often at its first step in the second functional, once it is predicted to gain under 4 meV more in the first or 8 meV in the second, and that gain is counted. One that runs out of steps may have up to 50 meV left. The size correction (after Kumagai and Oba) uses a static permittivity of 5 to 43 by axis. Of two sites it is on the one that is lowest at a charge of 0, by 0.01 eV in PBEsol. Its other charges were started only there, and on another site its levels may differ.", "O₂ is taken as no richer than at 1000 K and 1 bar, and all else is at 0 K.", "An electron that might trap itself beside it wasn't sought. Only the nearest neighbours are listed, so longer bonds may be left out.", "The remaining notes are on the crystal's structure and ground state.", "The gap in r²SCAN+rVV10 is typically 20 to 30% too narrow, by our tests."], "caution": "Some of these results are doubtful; see the notes after them.", "structure": {"cell": {"a": 3.677, "c": 11.854}, "sites": [["Zr", "2b", "1/3", "2/3", 0], ["S", "2a", 0, 0, 0.1216], ["S", "2b", "1/3", "2/3", 0.3785]], "relaxed_in": "r²SCAN+rVV10", "starting_structure": "a calculated one from the Open Quantum Materials Database"}, "values": {"host_band_gap_eV": 1.78, "stable_charges": [0], "transition_levels": [], "formation_energy_with_fermi_level_at_valence_band_top_eV": {"0": 0.7}, "formation_energy_with_fermi_level_in_mid_gap_eV": 0.7, "growth_for_these_energies": {"favours_the_defect": "most", "chemical_potentials_from_elements_at_0_K_eV": {"O": -3.54, "S": -0.38}, "in_equilibrium_with": ["solid ZrOS from the Materials Project"]}}, "ground_state": {"method": "r²SCAN+rVV10", "program": "our DFT code", "energy_above_hull_meV_per_atom": 0, "magnetic_order": "none"}, "notes_on_the_results": {"notes": ["Aligned by the mean electrostatic potential, HSE06's valence-band top lies 0.31 eV below r²SCAN+rVV10's, and its conduction-band bottom 0.19 eV above r²SCAN+rVV10's, whose gap is 1.29 eV with the supercell's settings. Unless it is said below, a deep level stays put while those edges move, so its depth changes by that edge's shift.", "The defect is neutral at every Fermi level, with no level in the gap.", "At a charge of 0, it has 3 Zr at 2.12 Å, where S had 3 Zr at 2.57 Å, and lies 0.7 Å off the site.", "With the Fermi level at the valence-band top, the formation energy is 1.99 eV at a charge of +2. By these runs that charge is never stable, and in a larger cell the defect may not keep it."], "on_the_method": {"known_error": "This sort of defect wasn't checked systematically, but donors' levels deeper than 0.1 eV were 0.4 eV from measured ones on average, and anion vacancies' 0.6 eV; formation energies were 0.5 eV off for Schottky and Frenkel pairs, nearly all in halides, and a like calculation of neutral oxygen vacancies was 0.8 eV off."}}, "run_times": {"this_property": ["Our DFT code, r²SCAN single point, 2 runs (6 atoms): 6 s (72 k-points) and 8 s (400 k-points) on 4 vCPUs (AMD EPYC).", "Our DFT code, r²SCAN single point with band energies, 4 runs (6 atoms): from 6 s (72 k-points, bands at 24 k-points) to 9 s (72 k-points, bands at 64 k-points) on 4 vCPUs (AMD EPYC), summing to 30 s.", "Our DFT code, HSE06 single point with band energies (6 atoms, 192 k-points, bands at 1 k-point): 22 s on 16 vCPUs (AMD EPYC).", "Our DFT code, r²SCAN DFPT Γ-point phonons, permittivity and Born charges with their ground state (6 atoms, 192 k-points, 576-point k-mesh for the density and further k-points of its own for the field's response): 22 s on 16 vCPUs (AMD EPYC).", "pydefect, finite-size charge corrections, 18 runs: 2 to 4 s each on 4 vCPUs (AMD EPYC), summing to 53 s.", "Its runs, timed or not, include those on the perfect crystal, and any on an element, but not those behind its hull of competing phases."]}}